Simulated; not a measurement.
{"formula": "(H3O)LiSO4", "space_group": "Pna2_1", "property": "elastic stiffness", "method": {"name": "r²SCAN, from the stresses under strains of about 1% with the atoms relaxed, at 0 K", "program": "dft", "known_error": "In our tests of r²SCAN on semiconductors and insulators without moments, the bulk modulus was typically 6% from the measured one (167 crystals), and the shear modulus 4%, mostly too high (57)."}, "notes": ["The constants are the independent ones, in Voigt's notation, with x along a and y in the plane of a and b.", "The first three moduli are a polycrystal's, as Hill's means of Reuss's and Voigt's bounds, and they give the sound speeds and the Debye temperature. The hydrostatic bulk modulus is a single crystal's, in the limit of zero pressure. The minimum conductivity is Cahill's estimate of what vibrations alone would carry in the same solid fully disordered, at high temperature, and isn't the crystal's.", "An elastically stable crystal can still have unstable vibrations.", "The remaining notes are on the crystal's structure and ground state.", "The gap in r²SCAN is typically 20 to 30% too narrow, by our tests."], "values": {"bulk_modulus_GPa": 34.9, "shear_modulus_GPa": 15.9, "young_modulus_GPa": 41.4, "poisson_ratio": 0.3, "elastically_stable": true, "elastic_constants_GPa": {"C11": 60.8, "C12": 35.5, "C13": 19.2, "C22": 62.3, "C23": 25.1, "C33": 43.1, "C44": 16.1, "C55": 16.5, "C66": 19.7}, "density_g_per_cm3": 2.05, "hydrostatic_bulk_modulus_GPa": 33.6, "bulk_modulus_bounds_GPa": [33.6, 36.2], "shear_modulus_bounds_GPa": [15.6, 16.2], "universal_anisotropy_index": 0.28, "bulk_over_shear_modulus": 2.19, "young_moduli_along_x_y_z_GPa": [39.8, 36.4, 32.4], "linear_compressibilities_along_x_y_z_per_TPa": [8.57, 4.39, 16.8], "longitudinal_sound_speed_km_per_s": 5.23, "transverse_sound_speed_km_per_s": 2.78, "mean_sound_speed_km_per_s": 3.11, "debye_temperature_K": 432, "minimum_lattice_thermal_conductivity_W_per_m_K": 1.3}, "structure": {"cell": {"a": 8.425, "b": 8.345, "c": 5.622}, "sites": [["Li", "4a", 0.1989, 0.0825, 0], ["H", "4a", 0.01, 0.1793, 0.4846], ["H", "4a", 0.0926, 0.6471, 0.923], ["H", "4a", 0.1003, 0.3388, 0.3594], ["S", "4a", 0.1891, 0.9361, 0.5024], ["O", "4a", 0.0133, 0.2995, 0.4678], ["O", "4a", 0.0221, 0.9887, 0.5301], ["O", "4a", 0.1984, 0.7753, 0.4032], ["O", "4a", 0.2319, 0.554, 0.8396], ["O", "4a", 0.2322, 0.4427, 0.2392]], "relaxed_in": "r²SCAN", "starting_structure": "a calculated one from the Materials Cloud three-dimensional crystals database, as copied in the data set Massive Atomic Diversity"}, "ground_state": {"method": "r²SCAN", "program": "dft", "energy_above_hull_meV_per_atom": 10, "magnetic_order": "none"}, "run_times": {"this_property": ["r²SCAN relaxation in a fixed cell for the elastic constants, 5 runs (40 atoms, 54 k-points): from 27 s (2 steps) to 3.3 min (6 steps) on 4 vCPUs, summing to 11 min.", "r²SCAN relaxation in a fixed cell for the elastic constants, 2 runs (40 atoms, 54 k-points): 4 s (6 steps) and 4 s (7 steps) on one H100 GPU.", "Together these used 44 vCPU-minutes and 9 s of an H100."]}}